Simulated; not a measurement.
{"formula": "ScHf3As4", "space_group": "I4/mmm", "property": "optical response and colour of a metal", "method": {"name": "r²SCAN", "program": "dft", "known_error": "In our tests on 21 metals, its reflectance near 633 nm missed the measured one by 4 percentage points in the median, but by 19 to 28 in copper, TiN and AuAl₂, and in an earlier test by 38 in VN."}, "notes": ["The spectrum is that of independent particles, without local fields or spin–orbit coupling. The free electrons' damping isn't calculated, but taken as 0.1 eV. The transitions between bands are smeared by 0.1 eV, and their lifetimes, which would smooth peaks and dips, are left out.", "A reflectance is a flat surface's at normal incidence, and the colour is that of its mirror reflection in daylight. They and ε are means over polarisations. The film is free-standing and has that mean ε, and the sunlight is AM1.5G. The sphere is far smaller than the wavelength, and a value for a range is a mean over photon energy. The dip is the lowest clear local minimum from 390 to 750 nm, and its place is only rough.", "The lowest plasmon is taken as the first energy at which ε₁ rises through zero with an ε₂ under 2, or under 5 if that zero is sharp. The strongest peak of energy loss can lie far higher. Over 8 eV ε₁ often grazes zero, so the plasmon can be many eV wide, and another zero could have counted. Its energy hasn't been tested against measurement."], "values": {"unscreened_plasma_energy_of_free_electrons_eV": 5.32, "least_unscreened_plasma_energy_over_polarisations_eV": 3.89, "polarisation_of_plasmon_and_onset": "across c", "lowest_plasmon_eV": 19.12, "interband_onset_eV": null, "reflectance_percent": {"450 nm": 36, "550 nm": 36, "633 nm": 34, "650 nm": 34}, "permittivity_at_633_nm": {"ε1": 3.5, "ε2": 8.6}, "dip_in_reflectance": {"wavelength_nm": 670, "reflectance_percent": 34}, "interband_ε2": {"0.5 eV": 39, "0.75 eV": 11, "1 eV": 7.6, "1.25 eV": 6.6, "1.5 eV": 6.2, "2 eV": 8.5, "3 eV": 9.6, "5 eV": 11}, "colour_CIELAB": {"L*": 66, "a*": -1, "b*": 0, "C*": 1}, "sunlight_absorbed_by_an_opaque_piece_percent": 47, "daylight_through_a_10_nm_film_percent": 42, "width_of_hyperbolic_range_eV": 0.0, "absorption_of_a_small_sphere_in_water_um2_per_um3": {"400 to 700 nm": 16, "700 to 1350 nm": 13}, "mean_interband_ε2_from_800_to_2500_nm": 11}, "structure": {"cell": {"a": 5.412, "c": 10.812}, "sites": [["Sc", "2a", 0, 0, 0], ["Hf", "2b", 0, 0, 0.5], ["Hf", "4d", 0, 0.5, 0.25], ["As", "4c", 0, 0.5, 0], ["As", "4e", 0, 0, 0.2491]], "relaxed_in": "r²SCAN", "starting_structure": "a calculated one from the Alexandria database"}, "ground_state": {"method": "r²SCAN", "program": "dft", "energy_above_hull_meV_per_atom": 48, "magnetic_order": "none"}, "notes_on_the_results": {"notes": ["The free electrons' plasma energy is 5.32 eV (5.9 across c and 3.9 along c). The plasmon is given for light polarised across c, where the crystal conducts best. That polarisation's ε₁ first rises through zero at 1.65 eV, but with an ε₂ of 7.4 that is too damped to count as a plasmon. The lowest zero that is sharp, or has little loss, is the plasmon at 19.12 eV.", "Up to 8 eV, the mean ε₂ of the transitions between bands has a local peak of 13 at 3.9 eV. For light polarised across c, the ε₂ of the transitions between bands is already over 1 at 0.3 eV, the lowest energy that is looked at, so no onset is given. A clear window, in which it stays under 1 just above the plasmon, is looked for only where the plasmon lies under 5 eV.", "Between 0.5 and 5 eV, a small sphere of it in water absorbs with its most prominent peak at 1.53 eV, where its cross-section for each volume is 23 μm² per μm³ and ε is −3.4 + 6.9i for the polarisation that absorbs most. By 5 eV that cross-section has risen further, to 40. The sphere's plasmon needs ε₁ near −3.5 and a small ε₂."]}, "run_times": {"this_property": ["r²SCAN single point with independent-particle optics (8 atoms, 392 k-points, 196-point k-mesh for the optics, 143 bands, k·p interpolation between the k-points): 77 s on 4 vCPUs (AMD EPYC)."]}}